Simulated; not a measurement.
{"material": "amorphous Zr₅₄Hf₃₈Lu₈ oxide", "nominal_atomic_percent": {"Hf": 12.84, "Lu": 2.7, "O": 66.22, "Zr": 18.24}, "how_its_cells_were_made": "The learned potential PET-MAD-S 1.6 cooled 6 melts of about 99 atoms (starting temperature 4300 to 4400 K) at 95 to 280 K/ps, with its pressure corrected to DFT's, to 45% of their starting temperature, and then to 300 K in a few ps. VASP, in r²SCAN+rVV10 without spin, then relaxed each glass's atoms and volume at 0 K. Springs kept the hot anions from pairing. So fast a quench leaves more disorder than a real glass has, and the composition may really crystallise or unmix.", "cell": "Number 4 of 6. One cell's values scatter about the glass's.", "atoms_in_the_cell": {"Hf": 13, "Lu": 2, "O": 65, "Zr": 18}, "structure": {"method": "A learned potential's quench, last relaxed in r²SCAN+rVV10 by our DFT code.", "cubic_cell_side_angstrom": 10.738, "positions_angstrom": {"Hf": [[1.93, 3.51, 7.9], [5.93, 1.53, 4.23], [0.01, 0.41, 2.04], [2.59, 8.33, 1.46], [7.1, 10.55, 7.7], [3.73, 9.29, 4.59], [10.03, 5.26, 8.81], [2.37, 5.93, 10.19], [6.94, 7.72, 2.99], [6.01, 7.71, 6.06], [0.38, 3.49, 0.57], [4.07, 0.86, 7.03], [8.92, 10.24, 4.78]], "Lu": [[2.0, 0.76, 9.88], [7.25, 4.73, 0.26]], "O": [[1.38, 5.3, 8.59], [1.58, 1.2, 3.47], [5.17, 9.76, 6.93], [10.72, 9.79, 3.53], [1.23, 6.41, 5.62], [3.03, 10.28, 8.19], [8.32, 6.1, 9.59], [2.75, 7.64, 3.68], [1.97, 9.49, 5.5], [7.19, 0.58, 5.43], [7.75, 6.21, 1.84], [0.85, 2.6, 9.48], [10.72, 3.94, 7.2], [9.21, 3.64, 10.07], [3.32, 9.86, 2.65], [6.97, 3.09, 3.3], [0.21, 5.56, 0.06], [8.45, 1.05, 8.36], [8.52, 9.06, 8.83], [2.02, 1.65, 6.44], [1.29, 9.98, 0.79], [1.51, 1.73, 1.09], [8.49, 4.24, 4.92], [10.53, 7.39, 8.69], [0.77, 7.63, 2.14], [3.79, 2.73, 3.19], [8.38, 8.8, 3.43], [7.12, 6.64, 4.77], [5.42, 0.64, 2.45], [2.35, 4.74, 3.62], [4.0, 1.13, 0.22], [4.91, 5.45, 3.72], [5.67, 1.32, 8.12], [1.7, 7.82, 10.39], [3.51, 6.52, 1.19], [3.69, 6.94, 8.86], [6.19, 7.57, 8.12], [9.77, 2.15, 1.4], [10.02, 0.69, 5.96], [5.48, 2.96, 5.55], [9.24, 7.96, 0.49], [5.64, 8.72, 4.21], [9.04, 0.97, 3.36], [5.23, 3.82, 0.81], [4.03, 9.24, 0.04], [4.17, 0.6, 4.96], [6.57, 8.78, 1.22], [5.45, 5.62, 6.47], [6.79, 1.47, 10.73], [5.97, 6.38, 10.41], [2.78, 4.15, 6.14], [10.3, 8.85, 5.93], [6.18, 9.73, 9.47], [3.98, 7.66, 5.93], [0.13, 3.36, 4.41], [6.38, 3.97, 9.1], [0.48, 10.34, 8.69], [10.03, 6.51, 3.93], [3.31, 2.07, 8.58], [9.63, 10.66, 0.28], [2.3, 4.25, 0.78], [3.75, 4.4, 9.14], [9.82, 4.43, 2.06], [9.12, 5.94, 6.99], [7.71, 9.03, 6.31]], "Zr": [[9.05, 2.99, 3.33], [2.09, 2.84, 4.55], [10.3, 5.05, 5.5], [8.73, 1.57, 10.19], [3.86, 4.67, 2.09], [4.34, 8.82, 8.8], [10.65, 8.93, 10.12], [6.45, 4.6, 4.87], [0.73, 8.0, 4.24], [5.33, 5.65, 8.57], [0.83, 10.63, 6.7], [4.98, 2.68, 9.75], [9.22, 7.9, 7.29], [3.23, 1.11, 2.2], [5.66, 10.51, 0.64], [7.4, 7.86, 10.2], [3.17, 5.92, 5.13], [9.88, 6.45, 1.83]]}}, "density": {"method": "The volume that VASP's r²SCAN+rVV10 gave after the learned potential's quench.", "known_error": "It was 4% from the measured density (root mean square) in 45 oxide glasses and dense films.", "g_per_cm3": 7.18}, "thermal_conductivity": {"method": "Calculated by the harmonic theory of Allen and Feldman, in r²SCAN+rVV10 without spin, by our plane-wave PAW DFT code. That relaxed the cell's atoms again at its volume, to 0.003 eV/Å, and found its force constants by perturbation theory, at 500 eV and Γ. They were interpolated to 4×4×4 wavevectors, with the long-ranged forces of the Born charges. A mode's diffusivity sums its couplings to the others by the heat flux, and we gave that sum's delta function a Gaussian's standard deviation of 1.2 meV, which is four spacings of the lower half of the modes. The modes have Bose–Einstein statistics, and the structure is frozen at every temperature. Anharmonicity, the long free paths of sound waves, any electrons' heat and a film's interfaces are left out.", "known_error": "It usually reads low, and it failed its check on films. For about 55 bulk oxide glasses at room temperature, it gave a median 0.8 of the measured value, and 0.65 to 1.1 for eight in ten. About a quarter of those were measured as diffusivities, which we multiplied by our own heat capacities. For 19 oxide and nitride films the median was 0.8 too, but that range was 0.5 to 1.6, and it predicted the changes between one laboratory's films no better than assuming none. In–Zn and In–Ga–Zn oxides read 0.45 to 0.75, and no oxide of Hf or Zr could be checked. Other temperatures are nearly unchecked, and the cold values can be much lower still, as Si₃N₄'s was at 100 K.", "at_300_k_w_per_m_k": 0.878, "along_x_y_and_z_at_300_k_w_per_m_k": [0.819, 0.97, 0.845], "by_temperature_w_per_m_k": {"100 K": 0.413, "150 K": 0.586, "200 K": 0.717, "250 K": 0.811, "300 K": 0.878, "400 K": 0.961, "500 K": 1.01, "600 K": 1.03}}, "dielectric_response": {"method": "Perturbation theory in r²SCAN+rVV10 by our DFT code, on a shifted 2×2×2 mesh, with the ions' part from the harmonic modes at Γ. One soft mode can dominate that part in a cell.", "known_error": "These weren't themselves checked against measurements. In 356 oxide cells both constants were a median 2% above those of a method in VASP, whose static constant erred by about 25% against measured oxides. That one was 1.6 to 1.8 times too high for five of nine films with much La or Zr, and only 0.4 to 0.6 of the four highest measured constants, those of Nb₂O₅, SrTa₂O₆, LaLuO₃ and a bismuth borate.", "electronic_dielectric_constant": 4.46, "static_dielectric_constant": 19.1, "mean_born_charges_e": {"Hf": 5.04, "Lu": 3.78, "O": -2.52, "Zr": 5.06}}, "notes_on_the_results": {"remarks": ["2 of the 6 melts showed Bragg peaks at first, and ended amorphous only when cooled again, faster."]}, "run_times": ["r²SCAN+rVV10 relaxation, perturbation theory with a field and Allen–Feldman sums in our DFT code (98 atoms): 788 s on 16 vCPUs (Intel Xeon)."]}